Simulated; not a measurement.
{"material": "Ruddlesden–Popper Sr₂TiO₄, as a (001) film clamped to the lattice of LaNiO₃", "wanted": "its permittivity, soft modes and gap, as a capacitor's dielectric", "series": ["Ruddlesden–Popper Sr₂TiO₄, as a (001) film clamped to the lattice of an electrode: the electrode changes", "Ruddlesden–Popper Srₙ₊₁TiₙO₃ₙ₊₁, as a (001) film clamped to the lattice of LaNiO₃: n changes"], "method": "Plane-wave PAW DFT in VASP 6.6.1 (a patched build, r10), at 0 K and without spin, in a neutral periodic cell, Sr₈Ti₄O₁₆. It has a cutoff of 600 eV, mostly the GW potentials, a correction for Pulay stress, and 8 k-points, moved a quarter of a step off Γ. The learned potential PET-MAD searched for distortions from 33 shaken starts, and PBEsol relaxed its lowest minimum. Each functional relaxed the atoms and the lattice itself, and went on downhill wherever a vibration at Γ was unstable, alone or with a strain, whose stiffness was taken from the learned potential. So only distortions with this cell's period were tried. The film is a bulk cell with no surfaces, which can stretch and shear out of its plane. Its strain is counted from the stress-free cell's lattice in the same functional, made tetragonal at its own volume, and is positive in tension. The electrode gives only its lattice, which is relaxed in that functional without spin. The misfit is between the two crystals' lattices, each averaged to its ideal phase's symmetry. Force constants are by central differences: along all 81 directions in PBEsol, and along the soft and polar ones (14 in r²SCAN+rVV10 and 14 in the LDA) in the others, with PBEsol's between the rest. Optical permittivities and Born charges are by perturbation theory, which VASP doesn't have for meta-GGAs. So each permittivity that is labelled r²SCAN+rVV10 has that functional's structure and forces, but PBEsol's optical part and Born charges on that structure. For fields of 1 MV/cm, the atoms are relaxed at fixed strain under the field's forces on their zero-field Born charges, with the symmetry that the field leaves. Gaps are on a finer mesh through Γ. A hybrid's is for the r²SCAN+rVV10 structure, as PBEsol's gap there plus the hybrid's change from it on a coarse mesh. The dielectric-dependent hybrid is PBE0 with its share of exact exchange set to 1 over PBEsol's mean optical permittivity there.", "definitions": "Permittivities are relative and at fixed strain, for one domain with classical ions at 0 K, and have no part from moving walls, hopping defects or carriers. a, b and c are the conventional axes of the ideal Ruddlesden–Popper structure, as this cell deforms them. Where it shears them, values along a, b and c are along the three perpendicular directions that lie nearest to them. A mean is a third of the trace. A numerical range is for every force constant being 0.1 eV/Å² stiffer or softer, and a permittivity is given as over a value where a direction that carries a dipole is too flat to resolve. The permittivity between two fields is the change in electric displacement over the change in field, each applied to the relaxed cell. An axis's soft mode is the lowest transverse vibration that gives at least a tenth of the ions' permittivity along it, or else the one that gives most. Where several give about a tenth, a slight change in the forces can change which that is. Even with no strain, a film's plane can split equal vibrations, and so their share. A negative frequency is an imaginary one. A polar distortion is one that allows a polarisation which the ions on their ideal sites wouldn't, and may be only a dopant's off-centring. Shifts are from the nearest ideal sites, less the anions' mean shift. Their polarisation has no part from the electrons, and includes that of the atoms that move around a dopant or vacancy, which isn't ferroelectricity. Space groups hold within 0.012 Å, and coordinations are Hoppe's effective ones. A cell's framework is the bonds of the cations on Ti's sites, up to 1.3 times each one's mean length. The cell counts as its phase while it keeps most of the ideal framework's bonds, gains few others, and keeps roughly its shape, so it may be tilted, distorted, or rebuilt around a dopant.", "known_errors": ["Against measurements, where the first method is judged by marks that were set beforehand. In these checks alone, a cell with any polar distortion counts as having a 1/ε of 0, since none of the measured crystals is ferroelectric.", "1/ε of titanates and KTaO₃ at room temperature, in r²SCAN+rVV10, PBEsol and the LDA: 5 values are off by a mean 46%, 61% and 32%, or with signs −43%, −61% and −12% (mark 20%). That misses. Scored again afterwards, with each polar cell's own permittivity: 5 values are off by a mean 36%, 42% and 32%, or with signs −33%, −41% and −12%.", "1/ε of rutile, titanates and BaZrO₃ under 50 K, in r²SCAN+rVV10, PBEsol and the LDA: 6 values are off by a mean 32%, 49% and 31%, or with signs −27%, −49% and −2.7% (mark 20%). That misses.", "1/ε between undoped oxides or their axes, in r²SCAN+rVV10, PBEsol and the LDA: 20 changes are off by 23%, 24% and 26% of their mean size (mark 50%); the sign is right in 20, 20 and 20 of 20 (mark 80%). That passes. Scored again afterwards, with each polar cell's own permittivity: 20 changes are off by 24%, 26% and 26% of their mean size; the sign is right in 20, 19 and 20 of 20.", "Whether a crystal, alloy or strained film is ferroelectric when cold, in r²SCAN+rVV10, PBEsol and the LDA: it's right in 17, 15 and 17 of 19 (mark 80%). That passes.", "Anatase's soft mode under strain, with no measurement on strained rutile, in r²SCAN+rVV10, PBEsol and the LDA: 3 changes are off by 113%, 121% and 62% of their mean size (mark 50%); the sign is right in 3, 3 and 3 of 3 (mark 100%). That misses.", "SrTiO₃'s permittivity between ±1 MV/cm at room temperature, from a fit that is probably extrapolated, and which of two directions in rutile a field lowers more, in r²SCAN+rVV10, PBEsol and the LDA: 1 value is off by 39%, 54% and 17%, or with signs 39%, 54% and 17% (mark 30%); the sign is right in 1, 1 and 1 of 1 (mark 100%). That misses.", "Undoped oxides' soft modes at room temperature, in r²SCAN+rVV10, PBEsol and the LDA: 11 values are off by a mean 17%, 27% and 15%, or with signs −14%, −27% and −9% (mark 15%). That misses.", "Lattice constants from rutile to RuO₂, IrO₂ and SnO₂, in r²SCAN+rVV10, PBEsol and the LDA: 6 changes are off by 10%, 17% and 16% of their mean size (mark 20%); the sign is right in 6, 6 and 6 of 6 (mark 100%). That passes.", "Undoped oxides' lattice constants at room temperature, in r²SCAN+rVV10, PBEsol and the LDA: 12 values are off by a mean 0.2%, 0.3% and 1.2%, or with signs −0.2%, −0.3% and −1.2% (mark 0.5%). That passes.", "Undoped oxides' optical permittivity, which for the first method is PBEsol's on its structure, in r²SCAN+rVV10, PBEsol and the LDA: 7 values are off by a mean 15%, 16% and 15%, or with signs 15%, 16% and 15% (mark 10%). That misses.", "Undoped oxides' gaps, mostly optical ones, in HSE06, the dielectric-dependent hybrid, r²SCAN+rVV10, PBEsol and the LDA: 18 values are off by a mean 8%, 6%, 29%, 42% and 40%, or with signs −2.6%, 3.0%, −29%, −42% and −40% (mark 10%); 11 changes are off by 38%, 20%, 38%, 48% and 43% of their mean size (mark 50%); the sign is right in 10, 11, 10, 9 and 10 of 11 (mark 80%). That passes.", "A ferroelectric cell's permittivity is that of one frozen domain. So a dopant or strain that makes it more polar can lower it here, and yet raise it at room temperature, by bringing the Curie point nearer. No such permittivity has a check against measurements.", "A finer k-mesh moved a soft mode's force constant by up to 0.1 eV/Å² in rutile, anatase and SrTiO₃, which is about 3% of a permittivity of 100, and 30% of one of 1,000. Equivalent axes can differ by as much. Four cases were repeated whole on finer meshes, which moved their gaps by under 1%.", "In the first 63 repeats in Quantum ESPRESSO, with other potentials, PBEsol's 1/ε differed by a median 3%. Soft crystals differed more: KTaO₃'s permittivity was about 330 here and 2,500 there, and BaO's 109 and 75.", "The learned potential slightly favours polar forms. Of the first 135 cells that were searched again from another seed, two ended lower, by 1 and 4 meV per formula unit. "], "static_permittivity_normal_to_the_film": {"r²SCAN+rVV10": 21.5, "PBEsol": 23.1, "LDA": 21.6}, "static_permittivity_along_a_b_c": {"r²SCAN+rVV10": [43.3, 43.3, 21.5], "PBEsol": [48.1, 48.1, 23.1], "LDA": [42.4, 42.4, 21.6]}, "mean_static_permittivity": {"r²SCAN+rVV10": 36.0, "PBEsol": 39.8, "LDA": 35.5}, "optical_permittivity_along_a_b_c": {"PBEsol on the r²SCAN+rVV10 structure": [5.2, 5.2, 4.79], "PBEsol": [5.19, 5.19, 4.8], "LDA": [5.21, 5.21, 4.81]}, "normal to the film": {"static_permittivity's_numerical_range": {"r²SCAN+rVV10": [21.3, 21.7], "PBEsol": [22.9, 23.4], "LDA": [21.3, 21.8]}, "permittivity_between_fields_of_±1_MV_per_cm": {"r²SCAN+rVV10": 21.6, "PBEsol": 23.2, "LDA": 21.5}, "polarisation_gained_in_each_field_uC_per_cm2": {"r²SCAN+rVV10": [1.82, 1.82], "PBEsol": [1.96, 1.96], "LDA": [1.82, 1.82]}, "energy_stored_in_each_field_J_per_cm3": {"r²SCAN+rVV10": [0.92, 0.92], "PBEsol": [0.98, 0.98], "LDA": [0.91, 0.91]}}, "soft_mode_along_a_b_c_per_cm": {"r²SCAN+rVV10": [177, 177, 219], "PBEsol": [164, 164, 210], "LDA": [175, 175, 221]}, "its_share_of_the_ions'_permittivity": {"r²SCAN+rVV10": [0.39, 0.39, 0.33], "PBEsol": [0.46, 0.46, 0.36], "LDA": [0.41, 0.41, 0.35]}, "the_cell's_lowest_and_highest_optical_vibration_per_cm": {"PBEsol": [53, 879]}, "gap_eV": {"r²SCAN+rVV10": 2.55, "PBEsol": 2.12, "LDA": 2.12, "HSE06": 3.67, "dielectric-dependent hybrid": 3.93}, "dielectric-dependent_hybrid's_share_of_exact_exchange": 0.198, "space_group": {"r²SCAN+rVV10": "I4/mmm", "PBEsol": "I4/mmm", "LDA": "I4/mmm"}, "a_b_c_A": {"r²SCAN+rVV10": [3.806, 3.806, 12.71], "PBEsol": [3.796, 3.796, 12.668], "LDA": [3.759, 3.759, 12.542]}, "angles_deg": {"r²SCAN+rVV10": [90.0, 90.0, 90.0], "PBEsol": [90.0, 90.0, 90.0], "LDA": [90.0, 90.0, 90.0]}, "volume_per_formula_unit_A3": {"r²SCAN+rVV10": 92.04, "PBEsol": 91.25, "LDA": 88.6}, "mean_polar_shift_of_Ti_along_a_b_c_A": {"r²SCAN+rVV10": [0.0, 0.0, 0.0], "PBEsol": [0.0, 0.0, 0.0], "LDA": [0.0, 0.0, 0.0]}, "mean_angle_at_the_anions_that_join_octahedra_deg": {"r²SCAN+rVV10": 180.0, "PBEsol": 180.0, "LDA": 180.0}, "as_a_film": {"normal_along_a_b_c": [0.0, 0.0, 1.0], "electrode's_a_A": {"r²SCAN+rVV10": [3.806], "PBEsol": [3.796], "LDA": [3.759]}, "strain_of_a_that_sets_the_plane_percent": {"r²SCAN+rVV10": [-1.81], "PBEsol": [-1.97], "LDA": [-1.97]}, "mean_stress_in_the_plane_GPa": {"r²SCAN+rVV10": -5.8, "PBEsol": -6.1, "LDA": -6.8}, "energy_over_the_stress-free_cell_meV_per_formula_unit": {"r²SCAN+rVV10": 59.5, "PBEsol": 67.9, "LDA": 72.6}}, "what_explains_them_in_r²SCAN+rVV10": {"by_element": {"Sr": {"mean_bond_A": 2.648, "shortest_bond_A": 2.482, "coordination": 8.8, "largest_shift_A": 0.05, "mean_PBEsol_born_charge_along_a_b_c_e": [2.4, 2.4, 2.69]}, "Ti": {"mean_bond_A": 1.93, "shortest_bond_A": 1.903, "coordination": 5.9, "largest_shift_A": 0.0, "mean_PBEsol_born_charge_along_a_b_c_e": [7.24, 7.24, 4.96]}, "O": {"largest_shift_A": 0.04, "mean_PBEsol_born_charge_along_a_b_c_e": [-3.01, -3.01, -2.58]}}, "framework's_bonds": {"ideal": 24, "lost": 0, "new": 0}, "valence_edge": {"over_the_mean_potential_at_the_oxygen_cores_eV": 121.81, "elements'_shares": {"O": 0.97}}, "conduction_edge": {"over_the_mean_potential_at_the_oxygen_cores_eV": 124.37, "elements'_shares": {"Ti": 0.95}}}, "changes": {"from": "Ruddlesden–Popper Sr₂TiO₄, as a (001) film at 0% biaxial strain", "1000 over the static permittivity normal to the film": {"r²SCAN+rVV10": -6.4, "PBEsol": -7.2, "LDA": -7.6, "methods_agree_on_the_sign": "yes"}, "1000 over the mean static permittivity": {"r²SCAN+rVV10": 9.0, "PBEsol": 9.7, "LDA": 8.6, "methods_agree_on_the_sign": "yes"}, "the permittivity between fields of ±1 MV/cm normal to the film": {"r²SCAN+rVV10": 2.7, "PBEsol": 3.4, "LDA": 3.0, "methods_agree_on_the_sign": "yes"}, "the gap, in eV": {"r²SCAN+rVV10": 0.12, "PBEsol": 0.12, "LDA": 0.13, "HSE06": 0.12, "dielectric-dependent hybrid": 0.11, "methods_agree_on_the_sign": "yes"}}, "r²SCAN+rVV10_structure": {"cell_A": [[3.806, 3.806, 0.0], [3.806, -3.806, 0.0], [0.0, 0.0, -12.71]], "fractional_positions": {"Sr": "0.0000 0.5000 0.1466; 0.0000 0.5000 0.8534; 0.5000 0.0000 0.1466; 0.5000 0.0000 0.8534; 0.0000 0.0000 0.6466; 0.0000 0.0000 0.3534; 0.5000 0.5000 0.6466; 0.5000 0.5000 0.3534", "Ti": "0.0000 0.5000 0.5000; 0.5000 0.0000 0.5000; 0.0000 0.0000 0.0000; 0.5000 0.5000 0.0000", "O": "0.0000 0.5000 0.6581; 0.0000 0.5000 0.3419; 0.2500 0.2500 0.5000; 0.0000 0.0000 0.1581; 0.0000 0.0000 0.8419; 0.5000 0.0000 0.6581; 0.5000 0.0000 0.3419; 0.2500 0.2500 0.0000; 0.2500 0.7500 0.5000; 0.2500 0.7500 0.0000; 0.7500 0.2500 0.5000; 0.7500 0.7500 0.5000; 0.5000 0.5000 0.1581; 0.5000 0.5000 0.8419; 0.7500 0.7500 0.0000; 0.7500 0.2500 0.0000"}}, "run_times": ["a search with the learned potential PET-MAD, 3 runs (20 to 28 atoms): 77 to 127 s each on 16 vCPUs (AMD EPYC).", "PBEsol relaxation in VASP, 5 runs (20 to 28 atoms): 154 to 2,521 s each on 16 vCPUs (AMD EPYC, Intel Xeon).", "PBEsol forces on displaced atoms in VASP, 2 runs (28 atoms): 884 to 1,040 s each on 16 vCPUs (AMD EPYC).", "r²SCAN+rVV10 relaxation in VASP, 6 runs (20 to 28 atoms): 637 to 6,905 s each on 16 vCPUs (AMD EPYC, Intel Xeon).", "PBEsol permittivity and Born charges by perturbation theory in VASP, 3 runs (28 atoms): 959 to 2,851 s each on 16 vCPUs (AMD EPYC, Intel Xeon).", "r²SCAN+rVV10 forces on displaced atoms in VASP, 4 runs (28 atoms): 754 to 951 s each on 16 vCPUs (AMD EPYC).", "r²SCAN+rVV10 relaxation under constant forces in VASP (28 atoms): 1,574 s on 16 vCPUs (Intel Xeon).", "r²SCAN+rVV10 levels on a fine mesh in VASP (28 atoms): 369 s on 16 vCPUs (Intel Xeon).", "PBEsol relaxation under constant forces in VASP (28 atoms): 177 s on 16 vCPUs (AMD EPYC).", "PBEsol levels on a fine mesh in VASP, 3 runs (28 atoms): 291 to 324 s each on 16 vCPUs (AMD EPYC).", "LDA relaxation in VASP, 3 runs (20 to 28 atoms): 251 to 3,350 s each on 16 vCPUs (AMD EPYC).", "LDA forces on displaced atoms in VASP, 2 runs (28 atoms): 329 to 434 s each on 16 vCPUs (AMD EPYC, Intel Xeon).", "LDA permittivity and Born charges by perturbation theory in VASP (28 atoms): 767 s on 16 vCPUs (Intel Xeon).", "LDA relaxation under constant forces in VASP (28 atoms): 261 s on 16 vCPUs (AMD EPYC).", "LDA levels on a fine mesh in VASP (28 atoms): 329 s on 16 vCPUs (AMD EPYC).", "HSE06 single point in VASP, 2 runs (28 atoms): 678 to 1,042 s each on 32 vCPUs (AMD EPYC, Intel Xeon).", "dielectric-dependent hybrid single point in VASP (28 atoms): 851 s on 32 vCPUs (AMD EPYC)."]}